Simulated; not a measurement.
{"formula": "Y3AuGa3", "space_group": "C2/m", "property": "electric field gradients and quadrupole couplings", "method": {"name": "r²SCAN", "program": "dft", "known_error": "These runs use's own PAW data, which differ from the ground state's."}, "notes": ["The gradients are for atoms at rest. Vzz is the tensor's principal value of largest size. A coupling is the size of eQVzz/h, for the isotope's tabulated quadrupole moment Q (Stone, IAEA, INDC(NDS)-0833, 2021). A site's number counts its element's sites in the structure's order.", "Spin–orbit coupling is left out, which can move the gradients at and beside Au. In our tests it moved some heavy elements' by next to nothing, and Bi's in Bi₂Se₃ by over half."], "structure": {"cell": {"a": 10.675, "b": 4.394, "c": 14.291, "beta": 110.1}, "sites": [["Y", "4i", 0.0399, 0, 0.3814], ["Y", "4i", 0.1038, 0, 0.9243], ["Y", "4i", 0.2393, 0, 0.2269], ["Au", "4i", 0.2496, 0, 0.6136], ["Ga", "4i", 0.3713, 0, 0.4598], ["Ga", "4i", 0.3909, 0, 0.9251], ["Ga", "4i", 0.4736, 0, 0.7735]], "relaxed_in": "r²SCAN", "starting_structure": "a calculated one from the Alexandria database"}, "values": {"sites": {"Y1": {"Vzz_1e21_V_per_m2": 2.05, "asymmetry": 0.04}, "Y2": {"Vzz_1e21_V_per_m2": 1.68, "asymmetry": 0.28}, "Y3": {"Vzz_1e21_V_per_m2": -2.71, "asymmetry": 0.57}, "Au": {"Vzz_1e21_V_per_m2": 21.9, "asymmetry": 0.2, "Vzz_axis": "at 86° to its shortest bond (to Ga)", "isotope": "197Au", "quadrupole_coupling_size_MHz": 289, "highest_NQR_line_MHz": 146}, "Ga1": {"Vzz_1e21_V_per_m2": 5.74, "asymmetry": 0.42, "isotope": "69Ga", "quadrupole_coupling_size_MHz": 23.7, "highest_NQR_line_MHz": 12.2}, "Ga2": {"Vzz_1e21_V_per_m2": 3.58, "asymmetry": 0.71, "isotope": "69Ga", "quadrupole_coupling_size_MHz": 14.8, "highest_NQR_line_MHz": 8.0}, "Ga3": {"Vzz_1e21_V_per_m2": 3.7, "asymmetry": 0.74, "isotope": "69Ga", "quadrupole_coupling_size_MHz": 15.3, "highest_NQR_line_MHz": 8.31}}}, "ground_state": {"method": "r²SCAN", "program": "dft", "energy_above_hull_meV_per_atom": 14, "magnetic_order": "none"}, "notes_on_the_results": {"notes": ["By Löwdin's projections in the DFT code, Au's d orbitals hold 9.51 electrons, and dxy + dx²−y² − (dxz + dyz)/2 − dz² is −0.03, with z along the axis of Vzz. These counts move charge from anions to cations, so they compare only between sites with like neighbours, and to about 0.03 electron. A positive imbalance makes Vzz more positive, but uneven p orbitals, which aren't counted, often outweigh it.", "The gradient at Au is less sure than the known error says. Those of linear gold(I) were 11 to 38% too small, and those of square-planar gold(III) up to 1.9 mm/s off, most of all where the measured one is near zero.", "At Y1, Y2, Y3, Ga1, Ga2 and Ga3, a coarser mesh of k-points may change the gradient by up to a quarter, or by 0.04 × 10²¹ V/m² where it is small."]}, "run_times": {"this_property": ["r²SCAN single point with electric field gradients (14 atoms, 735 k-points): 44 s on 16 vCPUs (Intel Xeon).", "r²SCAN single point with electric field gradients on a coarser k-mesh as a check (14 atoms, 288 k-points): 3.2 min on 4 vCPUs (Intel Xeon).", "r²SCAN single point (14 atoms, 288 k-points): 25 s on 16 vCPUs (AMD EPYC).", "Together these used 31 vCPU-minutes."]}}